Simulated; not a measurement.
{"formula": "HfTi2P", "space_group": "Cmcm", "property": "plasma frequency and Fermi velocity", "method": {"name": "r²SCAN", "program": "The DFT code and BoltzTraP2 26.3.1", "known_error": "In our tests on 28 metals, its plasma frequencies missed the measured ones by 13% in the median and were mostly too high, most of all in the magnets Fe and FeSn, at 1.7 and 2.6 times the measured."}, "notes": ["BoltzTraP2 interpolated the bands from 276 irreducible k-points. The sums over the Fermi surface are at 300 K, without spin–orbit coupling. The plasma frequency is Drude's, unscreened. All electrons are taken to have one mean free path λ, which isn't calculated. Correlations that make electrons heavier are left out."], "values": {"plasma_frequency_eV": 2.79, "rms_fermi_velocity_1e5_m_per_s": 2.64, "resistivity_times_mean_free_path_1e-16_ohm_m2": 18.4, "lowest_plasma_frequency_eV": 2.14, "highest_plasma_frequency_eV": 3.69, "resistivity_times_mean_free_path_along_best_axis_1e-16_ohm_m2": 11.3, "resistivity_times_mean_free_path_along_worst_axis_1e-16_ohm_m2": 28.2}, "structure": {"cell": {"a": 3.476, "b": 9.809, "c": 7.763}, "sites": [["Hf", "4c", 0, 0.0558, 0.25], ["Ti", "8f", 0, 0.3586, 0.0439], ["P", "4c", 0, 0.7683, 0.25]], "relaxed_in": "r²SCAN", "starting_structure": "a calculated one from the Open Quantum Materials Database"}, "ground_state": {"method": "r²SCAN", "program": "dft", "energy_above_hull_meV_per_atom": 0, "magnetic_order": "none"}, "notes_on_the_results": {"notes": ["The plasma frequency is 3.69 eV along a, 2.25 along c and 2.14 along b, with a root mean square of 2.79. On their own k-mesh, these sums have 0.71 states per eV and atom at the Fermi level.", "The resistivity times λ is 11.3 × 10⁻¹⁶ Ω m² along a, 25.5 along c and 28.2 along b, with a harmonic mean of 18.4."]}, "run_times": {"this_property": ["r²SCAN single point with band energies (8 atoms, 400 k-points, bands at 120 k-points): 27 s on 4 vCPUs (AMD EPYC).", "r²SCAN single point with band energies, 2 runs (8 atoms, 400 k-points): 8 s (bands at 276 k-points) and 16 s (bands at 320 k-points) on 16 vCPUs (AMD EPYC).", "BoltzTraP2, band interpolation and Boltzmann transport, 2 runs (8 atoms, 7 bands): 4 s (120 irreducible k-points) and 4 s (276 irreducible k-points) on 4 vCPUs (AMD EPYC).", "Together these used 8.7 vCPU-minutes."]}}